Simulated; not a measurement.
{"subject": "Diffusion of In along the coincidence interface of Cu(111) with Ti-terminated TiN(111)", "series": ["Solutes and the host's own atoms diffusing along the coincidence interface of Cu(111) with Ti-terminated TiN(111), in which the moving element changes", "Diffusion of In along interfaces of Cu (fcc), in which the liner or cap changes"], "method": "Plane-wave PAW r²SCAN, at a cutoff of 510 eV, with no spin–orbit coupling, zero-point energy, tunnelling or entropy. The periodic cell has 147 sites and one defect, 8.8 Å from its images. Its size is fixed, as are the atoms at its second interface, 14.7 Å away through the Cu and 9.6 Å on the other side. The perfect crystal's cell has 108 sites, and meshes that are about as dense. A learned potential proposed the defect's forms and the hops between them, some of several atoms at once, from 4.5 Å into the Cu, where heights are negative, to 1.0 Å beyond the interface. The guest wasn't tried on the sites of the TiN or inside that, where it may lie lower. An optimiser of ours then relaxed on r²SCAN's forces the forms that might be lowest, and the forms and saddles of the lowest routes, aiming at 0.03 eV/Å, on 6 k-points and with a Gaussian smearing of 0.25 eV. Those runs had no spin. It passed by those of the host's hops that the potential, corrected by the case's DFT results, put about 0.3 eV or more under their route's top. Hops in which atoms pass from site to site in a ring round the cell were left out. Each relaxed hop was traced from end to end, in steps that move no atom by more than about 1 Å, so a short one may have no points but its ends and its top. No frequencies were calculated. Each energy is a single point on 35 k-points, with a search for lower electronic states, extrapolated from a smearing of 0.15 eV. There the program solves a few k-points and interpolates to the rest, and the search's trials take a coarser mesh. The other methods are such single points on r²SCAN's deciding structures, on 35 k-points, scaled to their own volume of Cu: PBEsol (480 eV, lengths × 0.9964) and RPBE (480 eV, lengths × 1.0269). Lengths, charges and moments are r²SCAN's. A route is a chain of hops that carries In on without end, at least partly along the named direction, and its migration barrier is its highest point over that defect's lowest form. A guest and its vacancy or extra atom travel together, within about half the cell's width, so routes on which they part are left out. Each activation energy counts from the lowest state in its own cell, so where the interface binds the mover it can have a higher one than the crystal and still carry more. An activation energy adds the cost of forming that defect from the lowest state of In in the same cell, with the host's atoms taken from or given to the perfect crystal.", "known_errors": "In random cases without a gap, a second search, twice as hard and on another potential, changed the easiest direction's value by 0.03 eV on average (2% of the mean value), and by over 0.1 eV in 4 of 32, and the other direction's by 0.02 eV on average (1% of the mean value), and by over 0.1 eV in 3 of 32. In tests, mostly of metals' grain boundaries, a new search in a cell of about twice the area changed the easiest direction's value by 0.15 eV on average (8% of the mean value), and by over 0.1 eV in 7 of 12, and the other direction's by 0.13 eV on average (6% of the mean value), and by over 0.1 eV in 3 of 11. One ordered boundary or interface at 0 K isn't a real one, which is more disordered and has many routes.", "lab_check": "This sort missed its lab check, of activation energies along wires' interfaces. Differences between liners or caps were off by 0.39 eV, or 128% of their measured size. Real liners and caps are often amorphous, and ours are crystals.", "clean_interface": {"method": "r²SCAN", "surface_cells_of_wire_and_partner": [4, 3], "angle_between_their_shortest_lattice_vectors_deg": 30.0, "wire_strain_percent": 0, "partner_principal_strains_percent": [-2.4, -2.4], "wire_thickness_A": 14.7, "partner_thickness_A": 9.6, "wire_atoms_in_a_full_layer": 12, "wire_atoms_added_at_the_interface": 0, "wires_outer_layers": [{"atoms": 12, "spacing_from_the_partners_first_layer_A": 2.27}], "pairs_across_the_interface": {"Cu-N": {"shortest_A": 3.52}, "Cu-Ti": {"shortest_A": 2.5, "within_3.5_A": {"pairs_per_nm2": 54.2, "mean_A": 2.87}}}, "work_of_separation_J_m2": 3.65, "work_of_parting_one_layer_within_the_wire_J_m2": 3.0, "found_by": "learned potentials' searches over translations and the number of the wire's atoms, with the lowest forms relaxed in r²SCAN. The orientation and termination were chosen, and the interface was kept sharp."}, "doubts": ["Some of these results are doubtful; see the notes after them."], "in_the_perfect_crystal": [{"defect": "In on a site", "searched": {"PET-MAD": {"starts": 5, "forms": 1}, "r²SCAN": {"forms": 1}}, "forms": [{"form": "A", "In": {"neighbours_A": {"Cu": [2.61, 2.61, 2.61, 2.61, 2.62, 2.62, 2.62, 2.62, 2.62, 2.62, 2.62, 2.62]}, "next_atom_beyond_those_A": 3.58, "Voronoi_volume_A3": 12.7, "from_the_nearest_Cu_site_A": 0.0, "Bader_charge_e": 0.41}, "over_the_lowest_form_eV": {"r²SCAN": 0.0}}], "lowest_form_over_the_lowest_state_of_In_here_eV": {"r²SCAN": 0.0, "PBEsol": 0.0, "RPBE": 0.0}}, {"defect": "In in place of Cu, with one Cu vacancy", "searched": {"PET-MAD": {"starts": 20, "forms": 5, "paths": 9}, "r²SCAN": {"forms": 2, "paths": 2, "further_tops_looked_at": 1}}, "forms": [{"form": "A", "In": {"neighbours_A": {"Cu": [2.56, 2.56, 2.56, 2.56, 2.61, 2.61, 2.69, 2.69, 2.69, 2.69, 2.76]}, "next_atom_beyond_those_A": 3.38, "Voronoi_volume_A3": 14.1, "from_the_nearest_Cu_site_A": 0.22, "Bader_charge_e": 0.43}, "emptiest_Cu_site_before_it_was_emptied": {"neighbours_A": {"Cu": [2.53, 2.53, 2.53, 2.53, 2.53, 2.53, 2.53, 2.53, 2.53, 2.53, 2.53, 2.53]}, "next_atom_beyond_those_A": 3.58, "Voronoi_volume_A3": 11.4}, "nearest_atom_to_that_site_now_A": 2.31, "In_to_that_A": 2.31, "over_the_lowest_form_eV": {"r²SCAN": 0.0}}, {"form": "B", "In": {"neighbours_A": {"Cu": [2.61, 2.61, 2.61, 2.61, 2.61, 2.62, 2.62, 2.62, 2.62, 2.62, 2.62, 2.62]}, "next_atom_beyond_those_A": 3.56, "Voronoi_volume_A3": 12.7, "from_the_nearest_Cu_site_A": 0.02, "Bader_charge_e": 0.42}, "emptiest_Cu_site_before_it_was_emptied": {"neighbours_A": {"Cu": [2.53, 2.53, 2.53, 2.53, 2.53, 2.53, 2.53, 2.53, 2.53, 2.53, 2.53, 2.53]}, "next_atom_beyond_those_A": 3.58, "Voronoi_volume_A3": 11.4}, "nearest_atom_to_that_site_now_A": 2.43, "In_to_that_A": 4.36, "over_the_lowest_form_eV": {"r²SCAN": 0.29}}], "lowest_form_over_the_lowest_state_of_In_here_eV": {"r²SCAN": 0.86, "PBEsol": 0.96, "RPBE": 0.76}, "main_hops": [{"hop": 1, "between_forms": ["A", "A"], "atoms_that_move_A": [["In", 2.09]], "In_at_the_top": {"neighbours_A": {"Cu": [2.46, 2.46, 2.46, 2.46, 2.79, 2.79, 2.79, 2.79]}, "next_atom_beyond_those_A": 3.32, "Voronoi_volume_A3": 15.6, "Bader_charge_e": 0.5}, "top_over_its_two_ends_eV": {"r²SCAN": [0.43, 0.43]}, "top_over_the_lowest_form_eV": {"r²SCAN": 0.43}}, {"hop": 2, "between_forms": ["A", "B"], "atoms_that_move_A": [["Cu", 2.42]], "Cu_at_the_top": {"neighbours_A": {"Cu": [2.34, 2.34, 2.34, 2.35]}, "next_atom_beyond_those_A": 2.74, "Voronoi_volume_A3": 14.5, "Bader_charge_e": 0.07}, "top_over_its_two_ends_eV": {"r²SCAN": [0.83, 0.54]}, "top_over_the_lowest_form_eV": {"r²SCAN": 0.83}}], "lowest_route_in_any_direction": {"hops_in_a_repeat": 7, "repeat_A": 2.53, "highest_hop": 2, "migration_barrier_eV": {"r²SCAN": 0.83, "PBEsol": 0.84, "RPBE": 0.71}}}, {"defect": "In as an interstitial, or on a site beside an interstitial Cu atom", "not_calculated": "The learned potential put this defect's forms, and any routes that it found, over 1 eV above another's."}], "at_the_interface": [{"defect": "In on a site", "searched": {"PET-MAD": {"starts": 20, "forms": 4}, "r²SCAN": {"forms": 3}}, "forms": [{"form": "A", "In": {"height_A": -1.14, "neighbours_A": {"Cu": [2.51, 2.51, 2.51, 2.65, 2.65, 2.65, 2.7, 2.7, 2.7], "Ti": [2.86, 2.86, 2.86]}, "next_atom_beyond_those_A": 3.6, "Voronoi_volume_A3": 13.5, "from_the_nearest_Cu_site_A": 0.07, "Bader_charge_e": -0.11}, "over_the_lowest_form_eV": {"r²SCAN": 0.0}}, {"form": "B", "In": {"height_A": -1.17, "neighbours_A": {"Cu": [2.49, 2.57, 2.62, 2.62, 2.63, 2.65, 2.66, 2.68, 2.7], "Ti": [2.67]}, "next_atom_beyond_those_A": 3.07, "Voronoi_volume_A3": 13.8, "from_the_nearest_Cu_site_A": 0.14}, "over_the_lowest_form_eV": {"r²SCAN": 0.04}}], "lowest_form_over_the_lowest_state_of_In_here_eV": {"r²SCAN": 0.0, "PBEsol": 0.0, "RPBE": 0.0}}, {"defect": "In in place of Cu, with one Cu vacancy", "searched": {"PET-MAD": {"starts": 96, "forms": 67, "paths": 307}, "r²SCAN": {"forms": 14, "paths": 15, "further_tops_looked_at": 11}}, "forms": [{"form": "A", "In": {"height_A": -1.13, "neighbours_A": {"Cu": [2.55, 2.58, 2.58, 2.61, 2.61, 2.63, 2.78, 2.94], "Ti": [2.76, 2.78]}, "next_atom_beyond_those_A": 3.21, "Voronoi_volume_A3": 15.3, "from_the_nearest_Cu_site_A": 0.6, "Bader_charge_e": -0.08}, "emptiest_Cu_site_before_it_was_emptied": {"height_A": -1.16, "neighbours_A": {"Cu": [2.4, 2.49, 2.53, 2.53, 2.54, 2.54, 2.54, 2.59, 2.66], "Ti": [2.5]}, "next_atom_beyond_those_A": 3.12, "Voronoi_volume_A3": 12.5}, "nearest_atom_to_that_site_now_A": 1.8, "In_to_that_A": 1.8, "over_the_lowest_form_eV": {"r²SCAN": 0.0}}, {"form": "B", "In": {"height_A": -1.15, "neighbours_A": {"Cu": [2.56, 2.56, 2.56, 2.58, 2.62, 2.72, 2.82, 2.9, 3.18], "Ti": [2.7, 2.87]}, "next_atom_beyond_those_A": 3.29, "Voronoi_volume_A3": 15.3, "from_the_nearest_Cu_site_A": 0.64, "Bader_charge_e": -0.08}, "emptiest_Cu_site_before_it_was_emptied": {"height_A": -1.16, "neighbours_A": {"Cu": [2.4, 2.49, 2.53, 2.53, 2.54, 2.54, 2.54, 2.59, 2.66], "Ti": [2.5]}, "next_atom_beyond_those_A": 3.12, "Voronoi_volume_A3": 12.5}, "nearest_atom_to_that_site_now_A": 2.06, "In_to_that_A": 2.1, "over_the_lowest_form_eV": {"r²SCAN": 0.06}}, {"form": "C", "In": {"height_A": -1.15, "neighbours_A": {"Cu": [2.53, 2.57, 2.59, 2.61, 2.69, 2.69, 2.71, 2.89], "Ti": [2.7, 2.87]}, "next_atom_beyond_those_A": 3.34, "Voronoi_volume_A3": 15.3, "from_the_nearest_Cu_site_A": 0.57, "Bader_charge_e": -0.07}, "emptiest_Cu_site_before_it_was_emptied": {"height_A": -1.16, "neighbours_A": {"Cu": [2.4, 2.49, 2.53, 2.53, 2.54, 2.54, 2.54, 2.59, 2.66], "Ti": [2.5]}, "next_atom_beyond_those_A": 3.12, "Voronoi_volume_A3": 12.5}, "nearest_atom_to_that_site_now_A": 2.09, "In_to_that_A": 2.16, "over_the_lowest_form_eV": {"r²SCAN": 0.07}}, {"form": "D", "In": {"height_A": -1.16, "neighbours_A": {"Cu": [2.54, 2.57, 2.63, 2.67, 2.67, 2.68, 2.68, 2.69, 2.74], "Ti": [2.69, 2.91]}, "next_atom_beyond_those_A": 3.24, "Voronoi_volume_A3": 14.2, "from_the_nearest_Cu_site_A": 0.42, "Bader_charge_e": -0.0}, "emptiest_Cu_site_before_it_was_emptied": {"height_A": -1.16, "neighbours_A": {"Cu": [2.4, 2.49, 2.53, 2.53, 2.54, 2.54, 2.54, 2.59, 2.66], "Ti": [2.5]}, "next_atom_beyond_those_A": 3.12, "Voronoi_volume_A3": 12.5}, "nearest_atom_to_that_site_now_A": 1.74, "In_to_that_A": 3.81, "over_the_lowest_form_eV": {"r²SCAN": 0.37}}, {"form": "E", "In": {"height_A": -1.2, "neighbours_A": {"Cu": [2.54, 2.54, 2.59, 2.64, 2.65, 2.65, 2.71, 2.76, 2.81], "Ti": [2.62]}, "next_atom_beyond_those_A": 3.21, "Voronoi_volume_A3": 14.2, "from_the_nearest_Cu_site_A": 0.12, "Bader_charge_e": 0.05}, "emptiest_Cu_site_before_it_was_emptied": {"height_A": -1.16, "neighbours_A": {"Cu": [2.4, 2.49, 2.53, 2.53, 2.54, 2.54, 2.54, 2.59, 2.66], "Ti": [2.5]}, "next_atom_beyond_those_A": 3.12, "Voronoi_volume_A3": 12.5}, "nearest_atom_to_that_site_now_A": 1.92, "In_to_that_A": 4.98, "over_the_lowest_form_eV": {"r²SCAN": 0.54}}], "main_hops": [{"hop": 1, "between_forms": ["D", "B"], "atoms_that_move_A": [["Cu", 1.83], ["In", 1.69], ["Cu", 0.9]], "In_at_the_top": {"height_A": -1.13, "neighbours_A": {"Cu": [2.53, 2.59, 2.6, 2.64, 2.67, 2.71, 2.89, 2.98, 2.99, 3.1], "Ti": [2.75, 2.87, 3.05]}, "next_atom_beyond_those_A": 3.56, "Voronoi_volume_A3": 15.0, "Bader_charge_e": -0.04}, "top_over_its_two_ends_eV": {"r²SCAN": [0.28, 0.6]}, "top_over_the_lowest_form_eV": {"r²SCAN": 0.65}}, {"hop": 2, "between_forms": ["E", "one that isn't listed"], "atoms_that_move_A": [["Cu", 1.83], ["Cu", 1.67]], "Cu_at_the_top": {"height_A": -1.04, "neighbours_A": {"Cu": [2.33, 2.36, 2.43, 2.46, 2.49, 2.68, 2.82], "Ti": [2.61, 2.72]}, "next_atom_beyond_those_A": 3.06, "Voronoi_volume_A3": 13.5, "Bader_charge_e": -0.36}, "top_over_the_lowest_form_eV": {"r²SCAN": 0.7}}, {"hop": 3, "between_forms": ["A", "one that isn't listed"], "atoms_that_move_A": [["Cu", 2.97]], "Cu_at_the_top": {"height_A": -0.94, "neighbours_A": {"Cu": [2.36, 2.38, 2.48], "In": [2.56], "Ti": [2.62, 2.65, 2.74]}, "next_atom_beyond_those_A": 3.14, "Voronoi_volume_A3": 15.1, "Bader_charge_e": -0.52}, "top_over_the_lowest_form_eV": {"r²SCAN": 0.73}}, {"hop": 4, "between_forms": ["E", "B"], "atoms_that_move_A": [["Cu", 2.52]], "Cu_at_the_top": {"height_A": -1.09, "neighbours_A": {"Cu": [2.33, 2.35, 2.38, 2.65, 2.85], "Ti": [2.52, 2.79]}, "next_atom_beyond_those_A": 3.02, "Voronoi_volume_A3": 14.9, "Bader_charge_e": -0.4}, "top_over_its_two_ends_eV": {"r²SCAN": [0.24, 0.72]}, "top_over_the_lowest_form_eV": {"r²SCAN": 0.78}}], "lowest_route_along_[-101]": {"highest_hop": 4, "migration_barrier_eV": {"r²SCAN": 0.78, "PBEsol": 0.78, "RPBE": 0.63}}, "lowest_route_along_[1-21]": {"highest_hop": 4, "migration_barrier_eV": {"r²SCAN": 0.78, "PBEsol": 0.78, "RPBE": 0.63}}}, {"defect": "In as an interstitial, or on a site beside an interstitial Cu atom", "searched": {"PET-MAD": {"starts": 119, "forms": 29, "paths": 191}, "r²SCAN": {"forms": 1, "further_tops_looked_at": 2}}, "forms": [{"form": "A", "In": {"height_A": -1.07, "neighbours_A": {"Cu": [2.44, 2.45, 2.6, 2.6, 2.61, 2.66, 2.69, 2.8, 3.0], "Ti": [2.68, 2.92, 3.01]}, "next_atom_beyond_those_A": 3.39, "Voronoi_volume_A3": 13.7, "from_the_nearest_Cu_site_A": 0.3, "Bader_charge_e": -0.04}, "Cu_atom_farthest_off_a_site": {"height_A": -3.9, "neighbours_A": {"Cu": [2.12, 2.22, 2.24, 2.26, 2.29, 2.5, 2.51, 2.59, 2.67, 2.7]}, "next_atom_beyond_those_A": 3.35, "Voronoi_volume_A3": 10.2, "from_the_nearest_Cu_site_A": 1.11}, "In_to_that_A": 3.52, "host_atoms_well_off_their_sites": 2, "over_the_lowest_form_eV": {"r²SCAN": 0.0}}], "main_hops": [], "lowest_route_along_[-101]": "None was finished.", "lowest_route_along_[1-21]": "None was finished."}], "result": {"in the perfect crystal": {"carried_in_r²SCAN_by": "In in place of Cu, with one Cu vacancy", "activation_energy_eV": {"r²SCAN": 1.69, "PBEsol": 1.8, "RPBE": 1.47}}, "along [-101]": {"carried_in_r²SCAN_by": "In in place of Cu, with one Cu vacancy", "activation_energy_eV": {"r²SCAN": 1.23, "PBEsol": 1.35, "RPBE": 1.11}}, "along [1-21]": {"carried_in_r²SCAN_by": "In in place of Cu, with one Cu vacancy", "activation_energy_eV": {"r²SCAN": 1.23, "PBEsol": 1.35, "RPBE": 1.11}}, "segregation_energy_eV_negative_if_bound": {"r²SCAN": -0.15, "PBEsol": -0.18, "RPBE": -0.22}, "easiest_top_over_the_lowest_state_in_the_perfect_crystal_eV": {"r²SCAN": 1.08, "PBEsol": 1.17, "RPBE": 0.89}, "easiest_direction_less_the_perfect_crystal_eV": {"r²SCAN": -0.47, "PBEsol": -0.44, "RPBE": -0.36}, "agreement": "The methods agree on the sign. In r²SCAN, PBEsol and RPBE the activation energy is lower along the interface. They span 0.11 eV, or 23% of the largest.", "with_the_segregation_energy_counted": {"about": "That difference plus the segregation energy is the change in the activation energy of the flux of In, while it's dilute and in equilibrium with the perfect crystal. A strongly bound one soon fills its sites, and then gains less.", "easiest_direction_less_the_perfect_crystal_eV": {"r²SCAN": -0.61, "PBEsol": -0.62, "RPBE": -0.58}, "agreement": "The methods agree on the sign. In r²SCAN, PBEsol and RPBE that flux has a lower activation energy along the interface. They span 0.04 eV, or 6% of the largest."}, "log10_rates": {"about": "The common logarithm of (kT/h) exp(−E/kT), per second, with that activation energy as E. The prefactor is assumed, and entropies and correlation are left out, so it may be off by a few powers of ten.", "at_100_C": {"easiest direction": {"r²SCAN": -3.7, "PBEsol": -5.3, "RPBE": -2.1, "spread": 3.2}, "perfect crystal": {"r²SCAN": -9.9, "PBEsol": -11.4, "RPBE": -7.0, "spread": 4.4}}, "at_400_C": {"easiest direction": {"r²SCAN": 3.9, "PBEsol": 3.0, "RPBE": 4.8, "spread": 1.8}, "perfect crystal": {"r²SCAN": 0.5, "PBEsol": -0.3, "RPBE": 2.1, "spread": 2.4}}}}, "structures": {"of": "In in place of Cu, with one Cu vacancy, at the interface, relaxed in r²SCAN", "cell_A": [[7.5849, 4.3791, 0.0], [-7.5849, 4.3791, 0.0], [0.0, 0.0, 24.2582]], "interface_at_z_A": 12.13, "symbols": "N N N Ti Ti Ti N N N Ti Ti Ti N N N Ti Ti Ti Cu Cu Cu Cu Cu Cu Cu Cu Cu Cu Cu Cu Ti Ti Ti N N N Ti Ti Ti N N N Ti Ti Ti Ti Ti Ti N N N Ti Ti Ti N N N Ti Ti Ti Ti Ti Ti N N N Ti Ti Ti N N N Ti Ti Ti Cu Cu Cu Cu Cu Cu Cu Cu Cu Cu Cu Cu Cu Cu Cu Cu Cu Cu Cu Cu Cu Cu Cu Cu Cu Cu Cu Cu Cu Cu Cu Cu Cu Cu Cu Cu Cu Cu Cu Cu Cu Cu Cu Cu Cu Cu Cu Cu Cu Cu Cu Cu Cu Cu Cu Cu Cu Cu Cu Cu Cu Cu Cu Cu Cu Cu Cu Cu Cu Cu In", "lowest_form_A": [[-1.7, 2.94, 19.38], [0.83, 1.48, 19.42], [3.36, 0.02, 19.42], [2.54, 1.51, 20.56], [-2.52, 4.37, 20.56], [-0.04, 2.94, 20.56], [-4.22, 7.32, 19.38], [-1.7, 5.86, 19.42], [0.83, 4.4, 19.42], [0.01, 5.89, 20.56], [-5.05, 8.75, 20.56], [-2.57, 7.32, 20.56], [0.83, 7.32, 19.38], [3.36, 5.86, 19.42], [5.89, 4.4, 19.42], [5.06, 5.89, 20.56], [0.01, 8.75, 20.56], [2.49, 7.32, 20.56], [0.97, 2.94, 22.84], [2.03, 0.63, 22.84], [4.56, 0.86, 22.84], [-1.7, 2.94, 22.77], [-1.56, 7.32, 22.84], [-0.5, 5.01, 22.84], [2.03, 5.24, 22.84], [-4.22, 7.32, 22.77], [3.5, 7.32, 22.84], [4.56, 5.01, 22.84], [7.08, 5.24, 22.84], [0.83, 7.32, 22.77], [2.52, 1.52, 13.27], [-2.53, 4.38, 13.27], [-0.01, 2.98, 13.34], [-0.86, 1.49, 14.42], [1.65, 0.05, 14.4], [1.68, 2.96, 14.45], [3.36, 0.03, 15.64], [-1.7, 2.96, 15.66], [0.82, 1.48, 15.64], [-0.01, 0.03, 16.91], [-0.01, 2.95, 16.92], [2.51, 1.49, 16.92], [1.67, 2.94, 18.19], [-0.85, 1.48, 18.19], [1.68, 0.03, 18.18], [-0.02, 5.91, 13.26], [-5.05, 8.76, 13.26], [-2.56, 7.34, 13.27], [-3.38, 5.86, 14.42], [-0.86, 4.43, 14.44], [-0.86, 7.36, 14.4], [0.83, 4.42, 15.65], [-4.22, 7.33, 15.66], [-1.7, 5.87, 15.64], [-2.54, 4.41, 16.92], [-2.54, 7.33, 16.92], [-0.01, 5.87, 16.91], [-0.86, 7.32, 18.18], [-3.38, 5.86, 18.19], [-0.85, 4.41, 18.19], [5.02, 5.89, 13.33], [-0.02, 8.81, 13.12], [2.48, 7.35, 13.26], [1.67, 5.87, 14.41], [4.2, 4.41, 14.44], [4.18, 7.34, 14.44], [5.9, 4.42, 15.64], [0.82, 7.34, 15.63], [3.35, 5.88, 15.65], [2.52, 4.41, 16.92], [2.51, 7.33, 16.91], [5.04, 5.87, 16.92], [4.2, 7.32, 18.19], [1.68, 5.86, 18.19], [4.21, 4.41, 18.19], [2.15, 2.14, 0.65], [3.39, -0.03, 0.66], [0.83, -0.04, 0.65], [-0.39, 2.19, 0.65], [3.41, 1.39, 2.72], [2.15, 3.57, 2.72], [-0.38, 3.58, 2.71], [0.88, 1.39, 2.71], [-0.36, 0.61, 4.77], [-1.62, 2.8, 4.76], [0.91, 2.81, 4.77], [2.17, 0.62, 4.8], [0.93, -0.15, 6.88], [-0.32, 2.03, 6.82], [2.18, 2.04, 6.86], [3.46, -0.16, 6.84], [-0.26, 3.46, 8.84], [0.93, 1.26, 8.99], [3.44, 1.27, 8.9], [2.24, 3.47, 8.92], [1.2, 2.68, 11.09], [2.25, 0.39, 11.02], [-0.38, 6.52, 0.65], [0.86, 4.35, 0.66], [-1.7, 4.34, 0.65], [-2.92, 6.57, 0.66], [0.89, 5.77, 2.72], [-0.38, 7.95, 2.72], [-2.91, 7.96, 2.72], [-1.64, 5.76, 2.7], [-2.89, 4.99, 4.76], [-4.15, 7.18, 4.78], [-1.62, 7.17, 4.77], [-0.35, 5.0, 4.76], [-1.59, 4.22, 6.81], [-2.87, 6.4, 6.84], [-0.33, 6.42, 6.83], [0.95, 4.24, 6.83], [-2.82, 7.79, 8.91], [-1.55, 5.64, 8.88], [0.94, 5.68, 8.89], [-0.3, 7.85, 8.95], [-1.43, 7.01, 11.01], [-0.25, 4.79, 10.99], [-2.85, 4.98, 10.89], [-4.04, 7.05, 11.05], [4.68, 6.52, 0.64], [5.92, 4.35, 0.66], [3.36, 4.34, 0.65], [2.14, 6.57, 0.66], [5.95, 5.76, 2.71], [4.67, 7.95, 2.71], [2.14, 7.96, 2.72], [3.42, 5.77, 2.7], [2.18, 5.0, 4.77], [0.91, 7.19, 4.79], [3.44, 7.19, 4.76], [4.7, 4.99, 4.76], [3.47, 4.22, 6.84], [2.21, 6.42, 6.84], [4.72, 6.42, 6.8], [5.99, 4.19, 6.81], [2.23, 7.82, 8.92], [3.51, 5.64, 8.89], [5.99, 5.58, 8.78], [4.76, 7.84, 8.86], [3.62, 7.05, 11.01], [4.74, 4.7, 11.04], [2.22, 5.01, 10.9], [0.98, 7.1, 11.05], [-1.37, 2.44, 11.0]], "top_of_the_easiest_route_A": [[-1.7, 2.94, 19.38], [0.83, 1.48, 19.42], [3.36, 0.02, 19.42], [2.54, 1.51, 20.56], [-2.52, 4.37, 20.56], [-0.04, 2.94, 20.56], [-4.22, 7.32, 19.38], [-1.7, 5.86, 19.42], [0.83, 4.4, 19.42], [0.01, 5.89, 20.56], [-5.05, 8.75, 20.56], [-2.57, 7.32, 20.56], [0.83, 7.32, 19.38], [3.36, 5.86, 19.42], [5.89, 4.4, 19.42], [5.06, 5.89, 20.56], [0.01, 8.75, 20.56], [2.49, 7.32, 20.56], [0.97, 2.94, 22.84], [2.03, 0.63, 22.84], [4.56, 0.86, 22.84], [-1.7, 2.94, 22.77], [-1.56, 7.32, 22.84], [-0.5, 5.01, 22.84], [2.03, 5.24, 22.84], [-4.22, 7.32, 22.77], [3.5, 7.32, 22.84], [4.56, 5.01, 22.84], [7.08, 5.24, 22.84], [0.83, 7.32, 22.77], [2.58, 1.48, 13.26], [-2.5, 4.39, 13.25], [-0.03, 2.85, 13.36], [-0.85, 1.43, 14.47], [1.7, 0.01, 14.43], [1.7, 2.92, 14.43], [3.38, 0.01, 15.64], [-1.69, 2.93, 15.66], [0.86, 1.46, 15.67], [-0.0, 0.0, 16.92], [0.0, 2.93, 16.92], [2.54, 1.47, 16.92], [1.68, 2.94, 18.19], [-0.85, 1.47, 18.19], [1.68, 0.02, 18.19], [0.06, 5.82, 13.25], [-5.03, 8.75, 13.27], [-2.51, 7.3, 13.15], [-3.34, 5.86, 14.41], [-0.83, 4.38, 14.42], [-0.84, 7.29, 14.4], [0.85, 4.38, 15.65], [-4.2, 7.31, 15.63], [-1.67, 5.85, 15.62], [-2.53, 4.4, 16.92], [-2.53, 7.3, 16.91], [0.0, 5.85, 16.91], [-0.85, 7.31, 18.18], [-3.37, 5.85, 18.18], [-0.85, 4.4, 18.19], [5.09, 5.87, 13.27], [0.02, 8.74, 13.3], [2.51, 7.29, 13.28], [1.7, 5.83, 14.45], [4.24, 4.38, 14.4], [4.22, 7.31, 14.42], [5.9, 4.38, 15.64], [0.85, 7.3, 15.65], [3.38, 5.85, 15.64], [2.53, 4.39, 16.92], [2.53, 7.31, 16.91], [5.06, 5.85, 16.92], [4.2, 7.32, 18.19], [1.68, 5.85, 18.18], [4.21, 4.4, 18.18], [2.07, 2.23, 0.65], [3.32, 0.06, 0.65], [0.76, 0.05, 0.65], [-0.47, 2.28, 0.65], [3.28, 1.55, 2.71], [2.01, 3.74, 2.7], [-0.52, 3.75, 2.7], [0.75, 1.55, 2.7], [-0.55, 0.85, 4.78], [-1.82, 3.05, 4.74], [0.71, 3.05, 4.75], [1.97, 0.85, 4.77], [0.67, 0.15, 6.88], [-0.59, 2.35, 6.79], [1.93, 2.35, 6.81], [3.18, 0.16, 6.84], [-0.68, 3.86, 8.76], [0.6, 1.67, 8.88], [3.13, 1.66, 8.89], [1.98, 3.88, 8.81], [1.74, 1.04, 10.96], [-0.71, 1.02, 11.08], [-1.92, 3.16, 11.02], [-0.45, 6.6, 0.66], [0.79, 4.44, 0.65], [-1.77, 4.43, 0.64], [-3.0, 6.66, 0.65], [0.76, 5.93, 2.72], [-0.51, 8.11, 2.73], [-3.04, 8.12, 2.72], [-1.78, 5.93, 2.7], [-3.1, 5.24, 4.75], [-4.35, 7.43, 4.76], [-1.81, 7.42, 4.8], [-0.55, 5.25, 4.76], [-1.88, 4.55, 6.76], [-3.14, 6.74, 6.81], [-0.58, 6.73, 6.89], [0.68, 4.56, 6.8], [-3.12, 8.18, 8.91], [-1.95, 6.01, 8.83], [0.63, 6.02, 9.02], [-0.64, 8.18, 9.07], [-1.09, 6.17, 11.04], [-3.3, 5.45, 11.0], [-4.38, 7.54, 11.02], [4.61, 6.6, 0.66], [5.85, 4.43, 0.66], [3.29, 4.43, 0.65], [2.06, 6.66, 0.65], [5.82, 5.93, 2.71], [4.54, 8.12, 2.71], [2.01, 8.12, 2.72], [3.29, 5.93, 2.71], [1.99, 5.24, 4.77], [0.72, 7.42, 4.81], [3.24, 7.42, 4.78], [4.52, 5.23, 4.78], [3.24, 4.55, 6.81], [1.94, 6.72, 6.88], [4.49, 6.73, 6.83], [5.76, 4.53, 6.88], [1.89, 8.21, 8.93], [3.21, 6.06, 8.9], [5.7, 6.02, 8.91], [4.45, 8.24, 8.86], [3.3, 7.7, 10.96], [4.44, 5.21, 10.95], [2.1, 5.66, 11.08], [0.75, 7.64, 11.11], [0.6, 3.67, 10.94]]}, "notes_on_the_results": {"doubts": ["For In in place of Cu, with one Cu vacancy, at the interface: in this narrow cell it can travel through its periodic image, by a closed row of displaced atoms or by leaving a part of itself behind, which is no lone defect's route. Such forms, and the hops whose proposed paths do so, were set aside. ", "For In as an interstitial, or on a site beside an interstitial Cu atom, at the interface: in this narrow cell its displaced atoms can form a row that closes on its own image, which is no lone defect. Such forms were set aside, with the hops whose proposed paths pass them, though one such form lies 2.60 eV lower in r²SCAN, at the relaxations' settings. "]}, "run_times": ["search for forms and paths on the learned potential PET-MAD, 27 runs (107 to 148 atoms): 2 to 5,518 s each on 8 vCPUs (AMD EPYC, Intel Xeon).", "search for forms and paths on the learned potential PET-MAD, 5 runs (146 to 148 atoms): 48 to 1,730 s each on 16 vCPUs (AMD EPYC).", "force constants on the learned potential PET-MAD, from which DFT's optimiser starts, 22 runs (146 to 148 atoms): 44 to 277 s each on 8 vCPUs (AMD EPYC, Intel Xeon).", "r²SCAN relaxations of forms, paths and saddles in the DFT code, 31 runs (146 to 148 atoms): 11 to 153 s each on one H100.", "r²SCAN single point, with a search for lower electronic states, in the DFT code, 18 runs (107 to 148 atoms): 36 to 77 s each on one H100.", "PBEsol stresses of the perfect crystal, for its lattice, in the DFT code (1 atoms): 4 s on 16 vCPUs (AMD EPYC).", "PBEsol single point, with a search for lower electronic states, in the DFT code, 11 runs (107 to 148 atoms): 22 to 41 s each on one H100.", "RPBE stresses of the perfect crystal, for its lattice, in the DFT code (1 atoms): 5 s on 16 vCPUs (AMD EPYC).", "RPBE single point, with a search for lower electronic states, in the DFT code, 11 runs (107 to 148 atoms): 24 to 44 s each on one H100.", "r²SCAN single point, with a search for lower electronic states, in the DFT code (147 atoms): 46 s on one H200.", "PBEsol single point, with a search for lower electronic states, in the DFT code (147 atoms): 26 s on one H200.", "RPBE single point, with a search for lower electronic states, in the DFT code (147 atoms): 28 s on one H200.", "r²SCAN relaxations of forms, paths and saddles in the DFT code, 5 runs (107 to 108 atoms): 177 to 550 s each on 8 vCPUs (AMD EPYC, AMD EPYC 9755, Intel Xeon)."]}